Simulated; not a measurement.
{"formula": "Zr2SnC", "space_group": "P6_3/mmc", "property": "relaxed structure and ground state", "method": {"name": "B3LYP", "program": "dft", "in_general": "The crystal is relaxed with density functional theory in a plane-wave PAW code, using B3LYP, a hybrid functional that was fitted to molecules, with a fifth of exact exchange, with spin. DFT starts from a learned potential's guess (PET-MAD or PET-OMat) where that lies near the starting structure, and from the starting structure too where the guess goes far. A few collinear magnetic orders are tried wherever a moment survives, and the relaxation keeps the starting symmetry unless such an order lowers it. All this is at 0 K, for perfectly ordered crystals, without zero-point energy, spin–orbit coupling, a Hubbard U or long-range dispersion forces. Here r²SCAN relaxes each crystal first and searches its magnetic orders. B3LYP then relaxes it again on a coarser k-mesh, and its energy is corrected to the usual mesh by the change that r²SCAN shows between the two. In HSE06, where we tested it, that leaves an error of about 2 meV per atom in an insulator, and up to 20 in a metal. Where both functionals give a crystal no moments and a gap of over 0.15 eV, and r²SCAN shows that the coarser mesh displaces its structure, that is corrected in the same way."}, "notes": ["B3LYP began from r²SCAN's result, and ran on a coarser k-mesh. Its energy is corrected to the usual mesh by the change that r²SCAN shows between the two, which in a metal leaves it uncertain by 5 to 20 meV per atom."], "structure": {"cell": {"a": 3.405, "c": 14.727}, "sites": [["Zr", "4f", "1/3", "2/3", 0.5841], ["Sn", "2c", "1/3", "2/3", 0.25], ["C", "2a", 0, 0, 0]], "relaxed_in": "B3LYP", "starting_structure": "a calculated one from the Materials Project", "before_relaxation": {"space_group": "P6_3/mmc", "cell": {"a": 3.377, "c": 14.655}, "sites": [["Zr", "4f", "1/3", "2/3", 0.5849], ["Sn", "2c", "1/3", "2/3", 0.25], ["C", "2a", 0, 0, 0]]}}, "values": {"volume_Å3_per_atom": 18.49, "density_g_per_cm3": 7.03, "formation_energy_eV_per_atom": -0.79, "band_gap_eV": 0.0, "magnetic_order": "none"}, "notes_on_the_results": {"notes": ["Relaxed Zr₂SnC: space group P6_3/mmc, 8 atoms in the primitive cell, 18.49 Å³ per atom, 7.03 g/cm³", "Neighbours: Zr has 3 C at 2.32 Å, 3 Sn at 3.14 Å and 9 Zr (3 at 3.16 and 6 at 3.41 Å). Sn has 6 Zr at 3.14 Å and 6 Sn at 3.41 Å [anticuboctahedron]. C has 6 Zr at 2.32 Å [CZr₆ octahedron, angles 86 to 94°].", "Formation energy: −0.790 eV per atom, from hcp Zr (space group P6_3/mmc), grey Sn (space group Fd-3m) and graphite (space group P6_3/mmc).", "Magnetism: no moments. No lower state with moments came from a search in r²SCAN.", "r²SCAN had relaxed the crystal to 18.08 Å³ per atom.", "Band gap (B3LYP): none, so it is a metal."]}, "run_times": {"this_calculation": ["r²SCAN single point, 7 runs (8 atoms): from 7 s (363 k-points, light settings) to 21 s (900 k-points) on 4 vCPUs (Intel Xeon), summing to 94 s.", "r²SCAN relaxation, 2 runs (8 atoms): 14 s (363 k-points, 5 steps) and 41 s (900 k-points, 4 steps) on 4 vCPUs (Intel Xeon).", "B3LYP relaxation (8 atoms, 128 k-points, 7 steps): 3.2 min on 16 vCPUs (Intel Xeon).", "Together these used 61 vCPU-minutes."]}}